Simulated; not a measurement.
{"material": "P6₃/mmc TaS₂(0001) on Pm-3m YAg(111)", "family": "joints between two conductors", "design": {"substrate": "YAg", "film": "TaS2", "fit": 1}, "method": "One abrupt interface between two stoichiometric slabs in vacuum, at 0 K, with the film strained to the substrate. Indices are on the axes of each space group's standard setting. Each crystal was relaxed beforehand in r²SCAN+rVV10 in VASP. The learned potential PET-MAD ranked its faces and endings, and with D3 chose the arrangement, and but for magnetic metals and some other magnets set the film's thinning and inner displacements and each slab's far face, which DFT holds as they are. r²SCAN+rVV10 in our DFT code (PAW, 480 eV, dipole correction) relaxed up to 6 Å on each side of the interface, and the same atoms of each slab alone, for up to three pairs of endings. The values are those of the pair with the highest work of separation less the cost of its two cuts, which is the potential's less what the bare slabs gain in DFT.", "check_against_measurements": {"summary": "The works were compared with published values for 30 pairs. The 6 pairs of solid elements, whose values rest on estimated surface energies, were 0.27 J/m² off (root mean square), but the 24 of a metal on a carbide, nitride or boride, mostly measured as liquid drops and then raised by 28% (the median by which the solid metals' calculated surface energies exceed their liquids' measured surface tensions), were 1.3 J/m² too high on average, and their differences hardly beat predicting none (1.15 against 1.26 J/m²). The work functions of 41 faces, nearly all of elements, were 0.31 eV off, and 0.11 eV too low on average. Works between other compounds, and the distance, are unchecked. About a fifth of the library was added after this comparison: most of its magnets, ordered alloys and semimetals, every crystal of over 24 atoms, and those with Pr, Nd or a noble gas.", "properties": {"work of separation": {"bar": "missed, with an error in a change of 1.18 J/m², against a bar of 0.45 and 1.44 for predicting no change", "least_change_taken_as_resolved": "1.45 J/m²"}, "contact potential": {"bar": "missed, with an error in a change of 0.41 eV, against a bar of 0.30 and 0.82 for predicting no change", "least_change_taken_as_resolved": "0.45 eV"}}}, "warnings": ["Nothing tests how far the two crystals would react in time, or whether this interface could be grown. Other faces, endings or oxygen contents can give very different values."], "substrate": {"formula": "YAg", "space_group": "Pm-3m", "lattice_lengths_A": [3.61, 3.61, 3.61], "face": "(111)", "cells_in_the_ending": 1, "outer_planes_before_relaxing": "Y, Ag at 1.0 Å, Y at 2.1 Å", "on_the_relaxed_bare_face": "each element's outermost atom lies at a depth of 0.0 Å for Y and 1.0 Å for Ag", "bare_work_function_eV": 2.66}, "film": {"formula": "TaS2", "space_group": "P6_3/mmc", "lattice_lengths_A": [3.322, 3.322, 12.152], "face": "(0001)", "cells_in_the_ending": 1, "outer_planes_before_relaxing": "S, Ta at 1.6 Å", "on_the_relaxed_bare_face": "each element's outermost atom lies at a depth of 0.0 Å for S and 1.6 Å for Ta", "note": "The lattice lengths are the unstrained crystal's, and the bare levels the strained film's.", "bare_work_function_eV": 6.14}, "fit": "7 cells of TaS₂(0001) on 3 of YAg(111), with [1-540] along [1-21], in 67.7 Å² and 78 atoms; the film is strained by +0.6% and +0.6% in the plane and −0.5% along its normal", "values": {"work_of_separation_J_per_m2": 2.46, "shortest_distance_across_A": 2.57, "contact_potential_eV": 3.48}, "standard_errors": {}, "definitions": {"work_of_separation_J_per_m2": "The energy to part the interface into two relaxed slabs, with the film still strained.", "shortest_distance_across_A": "The shortest distance between an atom of the substrate and one of the film.", "contact_potential_eV": "The film's work function less the substrate's, on the bare faces that join."}, "search": ["the learned potential PET-MAD, with D3's dispersion, relaxed 32 placings of 2 pairs of endings, and has a work of separation of 2.54 J/m² for this one", "YAg ends, before relaxing and in one cell of its face, in Y, Ag at 1.0 Å, Y at 2.1 Å", "TaS₂ ends, before relaxing and in one cell of its face, in S, Ta at 1.6 Å"], "other_endings": ["in the same DFT with YAg ending in Ag, Y at 1.0 Å, Ag at 2.1 Å, which ranks 0.22 J/m² behind: contact potential +2.72 eV and work of separation 2.22 J/m², with a bare work function of 3.41 eV for YAg and S–Ag nearest across (its joined cell's furthest atom, of Y, moved 1.00 Å)"], "bonding": "shortest distance across 2.57 Å (S–Y, the film's atom first); contacts within 1.17 times their covalent radii and 0.7 Å of both atoms' shortest: S–Y 13.3 per nm² at 2.57–2.86 Å", "structure": {"cell_A": [[0.0, 8.843, 0.0], [-7.658, -4.421, 0.0], [0.0, 0.0, 35.84]], "symbols": "Ag Y Ag Y Ag Y Ag Y Ag Y Ag Y Ag Y Ag Y Ag Y Ag Y Ag Y Ag Y Ag Y Ag Y Ag Y Ag Y Ag Y Ag Y S Ta S S Ta S S Ta S S Ta S S Ta S S Ta S S Ta S S Ta S S Ta S S Ta S S Ta S S Ta S S Ta S S Ta S", "substrate_atoms": 36, "positions_from_the_learned_potential_A": [[-5.1, 2.95, 6.74], [-2.55, 1.48, 7.46], [-5.11, 0.0, 8.5], [-5.11, 2.95, 9.59], [-2.56, 1.48, 10.53], [-5.11, 0.0, 11.62], [-5.11, 2.95, 12.67], [-2.57, 1.51, 13.71], [-5.22, 0.0, 15.0], [-5.01, 2.92, 15.89], [-2.56, 1.34, 16.7], [-5.17, -0.42, 18.2], [-7.66, -1.47, 6.74], [-5.11, -2.95, 7.46], [-0.0, 0.0, 8.5], [-0.0, 2.95, 9.59], [-5.11, -2.95, 10.53], [0.0, 0.0, 11.62], [-7.66, -1.47, 12.67], [-5.12, -2.96, 13.65], [-7.54, 4.4, 14.9], [-0.1, 2.9, 15.82], [-5.16, 5.85, 16.51], [-0.15, 8.54, 18.06], [-2.55, -1.47, 6.74], [-0.0, 5.9, 7.46], [-2.56, 4.42, 8.5], [-2.56, -1.47, 9.59], [-0.0, 5.9, 10.53], [-2.55, 4.42, 11.62], [-2.55, 7.37, 12.67], [-7.62, 1.46, 13.65], [-2.57, 4.45, 14.94], [-2.56, -1.4, 15.54], [-7.57, 1.45, 16.51], [-2.47, 5.4, 18.09], [-5.3, -0.58, 29.1], [-6.76, 0.69, 27.54], [-5.3, -0.57, 26.0], [-7.1, -1.18, 23.01], [-6.75, 0.69, 21.46], [-7.16, -1.22, 19.84], [-7.49, -3.1, 29.1], [-1.29, 2.58, 27.54], [-7.49, -3.1, 26.0], [-1.66, 0.68, 23.04], [-1.25, 2.58, 21.53], [-1.68, 0.72, 19.94], [-4.21, 5.11, 29.1], [-5.67, -2.47, 27.54], [-4.21, 5.11, 26.0], [-6.05, 4.52, 23.05], [-5.67, -2.45, 21.49], [-5.99, 4.48, 19.95], [-2.02, 7.64, 29.1], [-3.48, 0.06, 27.54], [-2.02, 7.64, 26.0], [-3.84, -1.83, 23.03], [-3.48, 0.06, 21.5], [-3.79, -1.88, 19.93], [-6.4, 2.58, 29.1], [-0.2, 8.27, 27.54], [-6.4, 2.59, 26.0], [-0.53, 6.37, 23.02], [-0.2, 8.28, 21.51], [-0.57, 6.4, 19.86], [-3.12, 1.95, 29.1], [-4.57, 3.22, 27.54], [-3.11, 1.96, 26.0], [-4.95, 1.3, 23.03], [-4.59, 3.23, 21.57], [-4.9, 1.45, 19.94], [-0.93, 4.48, 29.1], [-2.39, 5.74, 27.54], [-0.93, 4.48, 26.0], [-2.72, 3.85, 23.08], [-2.36, 5.74, 21.53], [-2.76, 3.77, 20.03]], "relaxed_positions_A": [[-5.1, 2.95, 6.74], [-2.55, 1.48, 7.46], [-5.11, 0.0, 8.5], [-5.11, 2.95, 9.59], [-2.56, 1.48, 10.53], [-5.11, 0.0, 11.62], [-5.11, 2.95, 12.67], [-2.58, 1.51, 13.7], [-5.23, -0.0, 15.03], [-5.01, 2.92, 15.87], [-2.57, 1.32, 16.68], [-5.14, -0.44, 18.19], [-7.66, -1.47, 6.74], [-5.11, -2.95, 7.46], [-0.0, 0.0, 8.5], [-0.0, 2.95, 9.59], [-5.11, -2.95, 10.53], [0.0, 0.0, 11.62], [-7.66, -1.47, 12.67], [-5.13, -2.95, 13.66], [-7.5, 4.39, 14.9], [-0.11, 2.91, 15.82], [-5.16, 5.85, 16.51], [-0.16, 8.55, 18.03], [-2.55, -1.47, 6.74], [-0.0, 5.9, 7.46], [-2.56, 4.42, 8.5], [-2.56, -1.47, 9.59], [-0.0, 5.9, 10.53], [-2.55, 4.42, 11.62], [-2.55, 7.37, 12.67], [-7.63, 1.45, 13.66], [-2.55, 4.45, 14.96], [-2.56, -1.39, 15.53], [-7.59, 1.46, 16.5], [-2.48, 5.41, 18.06], [-5.3, -0.56, 29.11], [-6.76, 0.71, 27.55], [-5.3, -0.55, 26.01], [-7.09, -1.17, 23.03], [-6.75, 0.69, 21.46], [-7.15, -1.21, 19.85], [-7.49, -3.08, 29.11], [-1.29, 2.6, 27.55], [-7.48, -3.08, 26.01], [-1.66, 0.69, 23.05], [-1.25, 2.59, 21.54], [-1.67, 0.73, 19.95], [-4.21, 5.13, 29.11], [-5.66, -2.45, 27.55], [-4.2, 5.13, 26.01], [-6.04, 4.52, 23.05], [-5.67, -2.45, 21.49], [-5.99, 4.48, 19.95], [-2.02, 7.66, 29.11], [-3.47, 0.08, 27.55], [-2.01, 7.66, 26.01], [-3.84, -1.83, 23.04], [-3.47, 0.05, 21.5], [-3.79, -1.89, 19.94], [-6.39, 2.6, 29.11], [-0.19, 8.29, 27.55], [-6.39, 2.61, 26.01], [-0.53, 6.38, 23.02], [-0.19, 8.28, 21.5], [-0.56, 6.4, 19.87], [-3.11, 1.97, 29.11], [-4.57, 3.24, 27.55], [-3.11, 1.98, 26.01], [-4.95, 1.31, 23.04], [-4.59, 3.23, 21.58], [-4.9, 1.44, 19.94], [-0.92, 4.5, 29.11], [-2.38, 5.76, 27.55], [-0.92, 4.5, 26.01], [-2.73, 3.85, 23.08], [-2.36, 5.73, 21.53], [-2.75, 3.77, 20.02]], "largest_force_eV_per_A": 0.037}, "run_times": ["structure search with the learned potential PET-MAD and D3 (78 atoms): 225 s on 16 vCPUs (AMD EPYC).", "r²SCAN+rVV10 relaxation of a slab in our DFT code, 5 runs (36 to 78 atoms): 64 to 162 s each on 16 vCPUs (Intel Xeon).", "r²SCAN+rVV10 single point of a slab in our DFT code, 5 runs (36 to 78 atoms): 33 to 169 s each on 16 vCPUs (Intel Xeon)."]}